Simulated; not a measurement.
{"material": "amorphous Hf₅₈Al₂₅Ta₁₇ oxide", "nominal_atomic_percent": {"Al": 8.45, "Hf": 19.59, "O": 66.22, "Ta": 5.74}, "how_its_cells_were_made": "The learned potential PET-MAD-S 1.6 cooled 6 melts of about 99 atoms (starting temperature 4200 to 4500 K) at 92 to 99 K/ps, with its pressure corrected to DFT's, to 45% of their starting temperature, and then to 300 K in a few ps. VASP, in r²SCAN+rVV10 without spin, then relaxed each glass's atoms and volume at 0 K. Springs kept the hot anions from pairing. So fast a quench leaves more disorder than a real glass has, and the composition may really crystallise or unmix.", "cell": "Number 5 of 6. One cell's values scatter about the glass's.", "atoms_in_the_cell": {"Al": 9, "Hf": 20, "O": 66, "Ta": 5}, "structure": {"method": "A learned potential's quench, last relaxed in r²SCAN+rVV10 by our DFT code.", "cubic_cell_side_angstrom": 10.651, "positions_angstrom": {"Al": [[9.86, 8.52, 3.19], [1.67, 9.18, 10.44], [2.78, 6.69, 0.07], [8.13, 8.89, 5.31], [9.19, 5.93, 4.73], [9.39, 9.9, 0.07], [5.8, 10.24, 5.96], [7.99, 4.43, 10.38], [6.33, 10.17, 10.17]], "Hf": [[1.74, 5.71, 8.32], [7.86, 6.46, 7.73], [3.11, 1.2, 10.48], [6.54, 10.1, 2.97], [0.69, 10.37, 5.3], [9.95, 6.8, 0.14], [6.19, 6.96, 0.59], [3.16, 10.62, 7.47], [10.39, 8.62, 7.74], [2.73, 9.38, 2.76], [9.6, 3.75, 7.76], [0.55, 1.1, 2.47], [5.92, 6.95, 3.81], [4.19, 1.39, 4.07], [8.05, 1.85, 0.88], [4.32, 4.38, 1.68], [8.45, 0.82, 7.73], [0.61, 3.78, 0.16], [8.49, 2.69, 4.47], [4.97, 7.72, 8.23]], "O": [[8.05, 10.28, 9.51], [9.13, 5.39, 6.44], [1.98, 0.03, 1.13], [10.46, 5.04, 9.37], [8.84, 2.42, 6.42], [8.34, 9.44, 3.52], [5.19, 9.68, 7.66], [10.02, 8.84, 5.14], [4.11, 0.09, 5.71], [2.2, 0.72, 3.72], [6.45, 6.66, 9.19], [1.14, 7.38, 10.02], [0.52, 9.69, 2.97], [6.16, 8.86, 4.83], [2.86, 10.05, 9.44], [3.92, 7.75, 3.49], [4.49, 5.73, 4.76], [8.44, 8.19, 6.93], [9.53, 8.48, 1.2], [0.96, 3.85, 7.49], [7.75, 2.08, 2.73], [0.1, 9.63, 9.65], [2.06, 8.8, 4.64], [5.95, 5.53, 2.34], [1.44, 2.14, 10.2], [10.18, 6.73, 3.46], [9.2, 7.41, 9.06], [4.1, 3.06, 0.11], [4.4, 6.14, 0.53], [3.74, 7.75, 6.57], [0.26, 5.5, 1.4], [6.01, 6.34, 6.77], [10.11, 1.3, 4.18], [9.2, 3.49, 0.61], [6.12, 0.85, 4.43], [5.21, 0.84, 10.25], [2.2, 5.0, 10.29], [4.12, 2.94, 5.62], [5.3, 4.07, 8.01], [3.34, 6.94, 8.99], [1.51, 5.97, 4.7], [1.88, 1.36, 6.4], [4.45, 10.45, 2.69], [10.05, 10.57, 7.01], [3.65, 1.79, 8.44], [7.1, 10.61, 1.11], [1.58, 9.52, 7.03], [8.02, 4.62, 8.66], [5.53, 8.64, 10.21], [2.61, 5.04, 2.47], [6.75, 3.9, 5.28], [6.56, 1.62, 8.12], [8.04, 5.99, 0.52], [4.55, 2.84, 2.85], [9.56, 4.31, 4.0], [1.46, 3.5, 4.59], [7.79, 6.95, 4.59], [6.71, 3.21, 10.58], [2.59, 8.21, 1.08], [9.31, 2.21, 8.97], [9.74, 0.7, 1.04], [7.54, 10.42, 6.23], [0.77, 3.09, 2.16], [0.79, 7.0, 7.23], [3.09, 4.94, 6.86], [6.28, 8.17, 2.21]], "Ta": [[0.85, 4.95, 3.18], [2.94, 7.15, 5.05], [5.37, 2.58, 9.15], [5.25, 4.56, 6.14], [2.23, 3.22, 6.19]]}}, "density": {"method": "The volume that VASP's r²SCAN+rVV10 gave after the learned potential's quench.", "known_error": "It was 4% from the measured density (root mean square) in 45 oxide glasses and dense films.", "g_per_cm3": 7.93}, "thermal_conductivity": {"method": "Calculated by the harmonic theory of Allen and Feldman, in r²SCAN+rVV10 without spin, by our plane-wave PAW DFT code. That relaxed the cell's atoms again at its volume, to 0.003 eV/Å, and found its force constants by perturbation theory, at 500 eV and Γ. They were interpolated to 4×4×4 wavevectors, with the long-ranged forces of the Born charges. A mode's diffusivity sums its couplings to the others by the heat flux, and we gave that sum's delta function a Gaussian's standard deviation of 1.2 meV, which is four spacings of the lower half of the modes. The modes have Bose–Einstein statistics, and the structure is frozen at every temperature. Anharmonicity, the long free paths of sound waves, any electrons' heat and a film's interfaces are left out.", "known_error": "It usually reads low, and it failed its check on films. For about 55 bulk oxide glasses at room temperature, it gave a median 0.8 of the measured value, and 0.65 to 1.1 for eight in ten. About a quarter of those were measured as diffusivities, which we multiplied by our own heat capacities. For 19 oxide and nitride films the median was 0.8 too, but that range was 0.5 to 1.6, and it predicted the changes between one laboratory's films no better than assuming none. In–Zn and In–Ga–Zn oxides read 0.45 to 0.75, and no oxide of Hf or Zr could be checked. Other temperatures are nearly unchecked, and the cold values can be much lower still, as Si₃N₄'s was at 100 K.", "at_300_k_w_per_m_k": 0.802, "along_x_y_and_z_at_300_k_w_per_m_k": [0.816, 0.789, 0.802], "by_temperature_w_per_m_k": {"100 K": 0.367, "150 K": 0.519, "200 K": 0.641, "250 K": 0.733, "300 K": 0.802, "400 K": 0.892, "500 K": 0.944, "600 K": 0.976}}, "dielectric_response": {"method": "Perturbation theory in r²SCAN+rVV10 by our DFT code, on a shifted 2×2×2 mesh, with the ions' part from the harmonic modes at Γ. One soft mode can dominate that part in a cell.", "known_error": "These weren't themselves checked against measurements. In 356 oxide cells both constants were a median 2% above those of a method in VASP, whose static constant erred by about 25% against measured oxides. That one was 1.6 to 1.8 times too high for five of nine films with much La or Zr, and only 0.4 to 0.6 of the four highest measured constants, those of Nb₂O₅, SrTa₂O₆, LaLuO₃ and a bismuth borate.", "electronic_dielectric_constant": 4.09, "static_dielectric_constant": 18.8, "mean_born_charges_e": {"Al": 3.08, "Hf": 5.01, "O": -2.38, "Ta": 5.9}}, "run_times": ["r²SCAN+rVV10 relaxation, perturbation theory with a field and Allen–Feldman sums in our DFT code (100 atoms): 587 s on 16 vCPUs (AMD EPYC)."]}